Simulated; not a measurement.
{"material": "amorphous Hf₃₈Al₃₄Si₂₈ oxynitride with 12% N", "family": "amorphous high-κ oxides", "design": {"base": "Hf", "second": "Si", "second_percent": 28, "third": "Al", "third_percent": 34, "fourth": null, "fourth_percent": 0, "nitrogen": 12}, "nominal_atomic_percent": {"Al": 12.47, "Hf": 13.94, "N": 7.6, "O": 55.72, "Si": 10.27}, "method": "The learned potential PET-MAD-S 1.6 cooled 6 melts of about 100 atoms (starting temperature 4000 to 4400 K) at 88 to 97 K/ps, with its pressure corrected to DFT's, to 45% of their starting temperature, and then to 300 K in a few ps. r²SCAN+rVV10 then relaxed each glass's atoms and volume at 0 K. Springs kept the hot anions from pairing. So fast a quench leaves more disorder than a real glass has, and the composition may really crystallise or unmix. VASP then calculated the cells in r²SCAN+rVV10 at one k-point, without spin. A cell counts as relaxed if no force is over 0.15 eV/Å. A learned potential proposes how the ions follow a strain or a field, and directions in which it slides are pinned. That can leave one cell's modulus a fifth too high. The moduli are Voigt's averages, an upper bound. Neighbours are counted within 1.32 times the cation's usual distance to its three nearest anions, and their means are over the cations. The mean bond length averages each kind of bond's median. The formation energy is from the elements' crystals and molecules, whose runs had their own cutoff and k-meshes, with no correction. The electrons' responses are plain r²SCAN's. The spectrum is of independent electrons on a finer mesh, with the empty bands raised by HSE06's shift. Tauc's line is fitted where α is 30,000 to 200,000 per cm, and no gap is given where it ends well below the cells' lowest transitions. The index is at 633 nm, from ε∞ in a finite field, with that spectrum's dispersion.", "check_against_measurements": {"summary": "Against measurements on dense films and bulk glasses of oxides and oxynitrides, this method's mean error, and its root-mean-square error in a change, were: density 1% low and 5% (45 cases); Young's modulus 18% low and 21% (29 cases); index 1% high and 3% (34 cases); dielectric constant κ 3% low and 37% (76 cases); Tauc gap 13% low and 23% (31 cases, and 1 with no value). Over amorphous materials of all sorts, they were 1% high and 2% for 50 bond lengths, and 1% high and 13% for 53 coordination numbers. No formation energy or thermal conductivity was compared.", "properties": {"density": {"bar": "met", "least_change_taken_as_resolved": "12%"}, "Young's modulus": {"bar": "missed, with an error in a change of 21% (23% among films), against a bar of 11% and 64% for predicting no change", "least_change_taken_as_resolved": "26%"}, "refractive index": {"bar": "missed, with an error in a change of 4.1% among films, against a bar of 3.5% and 19% for predicting no change", "least_change_taken_as_resolved": "7%"}, "dielectric constant κ": {"bar": "missed, with an error in a change of 37% (45% among films), against a bar of 15% and 90% for predicting no change", "least_change_taken_as_resolved": "57%"}, "Tauc gap": {"bar": "missed, with an error in a change of 23%, against a bar of 9% and 39% for predicting no change", "least_change_taken_as_resolved": "26%"}, "mean bond length": {"bar": "missed, with an error in a change of 2.7% among films, against a bar of 2% and 22% for predicting no change", "least_change_taken_as_resolved": "4%"}, "mean coordination number": {"bar": "missed, with an error in a change of 13% (15% among films), against a bar of 10% and 69% for predicting no change", "least_change_taken_as_resolved": "17%"}}}, "density_g_per_cm3": {"mean": 5.766, "standard_error": 0.05, "cells": 6}, "youngs_modulus_gpa": {"mean": 136.693, "standard_error": 3.88, "cells": 6}, "refractive_index": {"mean": 1.883, "standard_error": 0.011, "cells": 4}, "static_dielectric_constant": {"mean": 11.54, "standard_error": 0.497, "cells": 4}, "tauc_gap_ev": {"mean": 4.907, "standard_error": 0.081, "cells": 4}, "mean_coordination": {"mean": 4.973, "standard_error": 0.025, "cells": 6}, "mean_bond_length_angstrom": {"mean": 1.919, "standard_error": 0.005, "cells": 6}, "formation_energy_ev_per_atom": {"mean": -3.071, "standard_error": 0.006, "cells": 6}, "reuss_lower_bound_on_youngs_modulus_gpa": 125.055, "neighbours": {"Al": {"N": {"number": 0.587, "median_distance_angstrom": 1.901}, "O": {"number": 3.933, "median_distance_angstrom": 1.806}}, "Hf": {"N": {"number": 0.807, "median_distance_angstrom": 2.155}, "O": {"number": 5.289, "median_distance_angstrom": 2.108}}, "N": {"Al": {"number": 0.978, "median_distance_angstrom": 1.901}, "Hf": {"number": 1.489, "median_distance_angstrom": 2.155}, "Si": {"number": 1.067, "median_distance_angstrom": 1.714}}, "O": {"Al": {"number": 0.886, "median_distance_angstrom": 1.806}, "Hf": {"number": 1.318, "median_distance_angstrom": 2.108}, "Si": {"number": 0.589, "median_distance_angstrom": 1.635}}, "Si": {"N": {"number": 0.787, "median_distance_angstrom": 1.714}, "O": {"number": 3.213, "median_distance_angstrom": 1.635}}}, "spectrum": {"note": "Near and below the gap it includes the defect states that so fast a quench leaves.", "photon_energy_ev": [3.9, 4.4, 4.9, 5.4, 5.9, 6.4, 6.9, 7.4, 7.9], "epsilon_2": [0.0, 0.0, 0.031, 0.16, 0.513, 0.974, 1.678, 2.456, 2.983]}, "notes_on_the_results": {"remarks": ["HSE06's highest filled and lowest empty levels at Γ, which may be a defect's, lie 4.82, 4.61, 4.81, 4.64 eV apart in the cells. It puts the six levels on each side of the gap 1.01 eV further apart, on average, than r²SCAN does.", "Tauc's line is fitted to the cells' mean r²SCAN spectrum of independent electrons, raised by that much, where α is 30,000 to 200,000 cm⁻¹. α first reaches 10,000 cm⁻¹ at 5.15 eV and 100,000 cm⁻¹ at 6.15 eV.", "The cells' own indices are 1.915, 1.865, 1.881, 1.869, and those cells' mean density is 5.743 g/cm³."]}, "run_times": ["melt and quench on the learned potential PET-MAD-S 1.6 (with VASP's single points, to correct its pressure), 6 runs (98 to 101 atoms): 2,721 to 6,570 s each on 4 vCPUs (AMD EPYC, Intel Xeon).", "r²SCAN+rVV10 relaxation in VASP, 6 runs (98 to 101 atoms): 198 to 379 s each on 16 vCPUs (AMD EPYC, Intel Xeon).", "r²SCAN response to a field in VASP, 4 runs (98 to 101 atoms): 605 to 1,036 s each on 16 vCPUs (AMD EPYC, Intel Xeon).", "r²SCAN+rVV10 force constants in VASP, 4 runs (98 to 101 atoms): 412 to 756 s each on 16 vCPUs (AMD EPYC, Intel Xeon).", "r²SCAN+rVV10 elastic constants in VASP, 6 runs (98 to 101 atoms): 625 to 1,147 s each on 16 vCPUs (AMD EPYC, Intel Xeon).", "HSE06 levels in VASP, 4 runs (98 to 101 atoms): 93 to 172 s each on 16 vCPUs (AMD EPYC, Intel Xeon).", "r²SCAN optical spectrum in VASP, 4 runs (98 to 101 atoms): 305 to 622 s each on 16 vCPUs (AMD EPYC, Intel Xeon)."]}